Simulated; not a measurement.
{"formula": "FeRh6Ir", "space_group": "P4/mmm", "property": "Mössbauer parameters", "of": {"nucleus": "193Ir"}, "method": {"name": "r²SCAN", "program": "dft", "known_error": "These runs use the DFT code's usual PAW data, as the ground state did."}, "notes": ["The hyperfine field rests on the calculated magnetic order, leaves out its orbital and dipolar parts, which can be as large, and isn't given as a value. It has hardly been tested at this nucleus, and may be several times off.", "Spin–orbit coupling is left out, which can move the gradients at and beside Ir. In our tests it moved some heavy elements' by next to nothing, and Bi's in Bi₂Se₃ by over half.", "The gradients are those of the magnetic state, whose order, uneven filling of the orbitals or slight distortion can give a site a gradient or an asymmetry that the structure's symmetry forbids.", "The remaining notes are on the crystal's structure and ground state.", "r²SCAN puts the magnetic metals Cr, Fe and Co too low in energy beside many of their compounds, so one that has been made can seem unstable, most of all where that element is among its competing phases.", "A non-collinear magnetic order, of which none was calculated, may be lower.", "r²SCAN can give a metal moments that are too large, or that the real one lacks, and can choose the wrong order."], "values": {"sites": {"Ir": {"isomer_shift_mm_per_s": 0.78, "quadrupole_splitting_mm_per_s": 0.89, "Vzz_1e21_V_per_m2": 5.74, "asymmetry": 0, "Vzz_axis": "along c", "contact_hyperfine_field_T": null}}}, "structure": {"cell": {"a": 5.36, "c": 3.8}, "sites": [["Fe", "1a", 0, 0, 0], ["Rh", "2f", 0, 0.5, 0], ["Rh", "4k", 0.2497, 0.2497, 0.5], ["Ir", "1c", 0.5, 0.5, 0]], "relaxed_in": "r²SCAN", "starting_structure": "a calculated one from the Alexandria database"}, "ground_state": {"method": "r²SCAN", "program": "dft", "energy_above_hull_meV_per_atom": 23, "magnetic_order": "antiferromagnetic"}, "notes_on_the_results": {"notes": ["The parameters are for atoms at rest. Velocities are for the γ ray of 73 keV. The splitting has the sign of eQVzz, for the ground level's tabulated quadrupole moment Q of +751 mb (Stone, IAEA, INDC(NDS)-0833, 2021).", "At Ir the calculation gives a contact hyperfine field of zero.", "By Löwdin's projections in the DFT code, Ir's d orbitals hold 7.81 electrons, and dxy + dx²−y² − (dxz + dyz)/2 − dz² is +0.04, with z along the axis of Vzz. These counts move charge from anions to cations, so they compare only between sites with like neighbours, and to about 0.03 electron. A positive imbalance makes Vzz more positive, but uneven p orbitals, which aren't counted, often outweigh it.", "The isomer shift is against Ir metal, from the density at the nucleus by a straight line that is fitted to the measured shifts of 7 sites. So few sites make the known error itself unsure, and five of them are complex ions, which we calculated in salts of our own choice.", "The remaining notes are on the crystal's structure and ground state.", "The crystal lies 23 meV per atom above another structure of this formula, one built by analogy with a form of ScRh₆Ir, in space group Fm-3m."]}, "run_times": {"this_property": ["r²SCAN single point with electric field gradients (16 atoms, 864 k-points, spin-polarised): 68 s on 16 vCPUs (Intel Xeon).", "r²SCAN single point with electric field gradients on a coarser k-mesh as a check (16 atoms, 8×8×8 k-mesh, spin-polarised): 3.5 min on 4 vCPUs (Intel Xeon).", "r²SCAN single point (16 atoms, 8×8×8 k-mesh, spin-polarised): 38 s on 16 vCPUs (Intel Xeon).", "Together these used 42 vCPU-minutes."]}}